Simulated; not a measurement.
{"formula": "Cs2ZnH4", "space_group": "Pnma", "property": "dielectric response", "method": {"name": "r²SCAN perturbation theory, at 0 K", "program": "dft", "known_error": "In our tests against measurements, in r²SCAN, electronic permittivities of main-group and closed-shell compounds were typically 4% too high (65 crystals), and static ones under 20 were 4% off (85, mostly measured at room temperature)."}, "notes": ["The indices and the reflectance, at normal incidence, hold well below the gap and above the vibrations, and the polarisability is by Clausius and Mossotti's relation. A single permittivity is a mean over directions, and the single index and the reflectance follow from the mean electronic permittivity. The principal indices are listed lowest first, and the birefringence is their spread.", "Tensors have x along a and y in the plane of a and b, and a Born tensor is that of the atom at its site's listed position, with a row for each direction of the field. An element's sites are numbered in the structure's order.", "The listed frequencies are harmonic, at Γ and transverse, with each degenerate set given once. Stability away from Γ wasn't calculated.", "The remaining notes are on the crystal's structure and ground state.", "The gap in r²SCAN is typically 20 to 30% too narrow, by our tests."], "values": {"static_permittivity": 7.17, "electronic_permittivity": 3.06, "ionic_permittivity": 4.11, "refractive_index": 1.75, "principal_refractive_indices": [1.749, 1.751, 1.752], "birefringence": 0.003, "reflectance_below_the_gap": 0.074, "electronic_polarisability_Å3_per_formula_unit": 14.6, "static_permittivity_tensor": [[6.96, 0, 0], [0, 7.32, 0], [0, 0, 7.24]], "electronic_permittivity_tensor": [[3.07, 0, 0], [0, 3.07, 0], [0, 0, 3.06]], "born_charges_e": [{"site": "Cs1", "mean": 1.18, "tensor": [[1.15, 0, 0.02], [0, 1.23, 0], [0.02, 0, 1.17]]}, {"site": "Cs2", "mean": 1.18, "tensor": [[1.21, 0, 0.01], [0, 1.16, 0], [0.03, 0, 1.19]]}, {"site": "Zn", "mean": 0.84, "tensor": [[0.87, 0, 0.04], [0, 0.83, 0], [0.04, 0, 0.82]]}, {"site": "H1", "mean": -0.81, "tensor": [[-0.69, 0, -0.12], [0, -0.66, 0], [-0.12, 0, -1.06]]}, {"site": "H2", "mean": -0.8, "tensor": [[-1.09, 0, 0], [0, -0.64, 0], [-0.01, 0, -0.67]]}, {"site": "H3", "mean": -0.8, "tensor": [[-0.73, -0.12, 0.06], [-0.13, -0.96, 0.18], [0.04, 0.17, -0.73]]}], "infrared_active_frequencies_cm-1": [39, 48, 55, 58, 60, 60, 71, 95, 95, 100, 104, 110, 327, 347, 357, 371, 612, 630, 635, 646, 701, 705, 709, 726, 1430, 1433, 1442, 1448, 1466, 1527, 1527], "permittivity_that_each_adds": [0.0, 0.04, 0.01, 0.02, 0.0, 0.03, 0.0, 0.93, 0.54, 0.68, 0.33, 0.06, 0.0, 0.0, 0.0, 0.0, 0.43, 0.41, 0.41, 0.0, 0.01, 0.01, 0.0, 0.0, 0.05, 0.06, 0.01, 0.06, 0.0, 0.0, 0.0], "other_optical_frequencies_cm-1": [38, 43, 43, 44, 44, 47, 48, 52, 52, 53, 55, 57, 62, 66, 94, 96, 98, 99, 103, 103, 106, 321, 332, 342, 354, 354, 358, 362, 365, 637, 637, 647, 648, 663, 668, 695, 705, 708, 710, 712, 720, 1421, 1429, 1436, 1448, 1450, 1451, 1451, 1525, 1530], "highest_polar_longitudinal_frequency_cm-1": 1529}, "structure": {"cell": {"a": 8.596, "b": 6.292, "c": 11.057}, "sites": [["Cs", "4c", 0.0169, 0.25, 0.1841], ["Cs", "4c", 0.3408, 0.25, 0.9042], ["Zn", "4c", 0.2539, 0.25, 0.5846], ["H", "4c", 0.194, 0.25, 0.4423], ["H", "4c", 0.4452, 0.25, 0.5952], ["H", "8d", 0.184, 0.0356, 0.6512]], "relaxed_in": "r²SCAN", "starting_structure": "a calculated one from the Materials Project"}, "ground_state": {"method": "r²SCAN", "program": "dft", "energy_above_hull_meV_per_atom": 0, "magnetic_order": "none"}, "notes_on_the_results": {"notes": ["Of the 4.11 that the ions add to the mean permittivity, 0.93 comes from the vibration at 95 cm⁻¹ (kinetic energy 75% Zn and 21% Cs), 0.68 from that at 100 cm⁻¹ (78% Zn and 18% Cs) and 0.54 from that at 95 cm⁻¹ (79% Zn and 17% Cs). The polar vibrations' mean frequency, weighted by what each adds and taken over inverse squares, is 121 cm⁻¹. That leaves out those under 60 cm⁻¹, which together add only 0.07.", "The lowest optical vibration's kinetic energy is 88% Cs and 11% Zn, and the highest one's 100% H.", "The structure's symmetry forbids piezoelectricity."]}, "run_times": {"this_property": ["r²SCAN DFPT Γ-point phonons, permittivity and Born charges with their ground state (28 atoms, 16 k-points, further k-points of its own for the field's response): 49 s on 16 vCPUs (AMD EPYC)."]}}